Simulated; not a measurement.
{"material": "amorphous Sc₀.₈Mg₀.₂O₁.₄ on 4H-SiC", "family": "amorphous insulators on GaN and silicon carbide", "design": {"channel": "4H-SiC", "host": "Sc", "guest": "Mg", "share": 0.2, "nitrogen": 0}, "what": "one cell of amorphous Sc₀.₈Mg₀.₂O₁.₄", "formula": "Mg9Sc36O63", "method": "Quenched from the melt with the learned potential PET-MAD, which also gave the vibrations, and relaxed with its cell in r²SCAN (our DFT code). The gap with vibrations is from one snapshot, so its difference from the gap at rest is noisy. A gap is at Γ. It passes over one filled level for every 20 anions, and up to as many empty ones that are spread over fewer than ten atoms. Our DFT code is version 0.2.0, and VASP is version 6.6.1, in our patched build r10. PET-MAD gives forces in two ways, as the gradient of its energy and by a quicker direct prediction, which needn't agree with it. This cell was quenched with the gradient, and the glasses in the method's own check against measurements with the direct forces. The optical permittivity is from r²SCAN in VASP.", "check_against_measurements": {"summary": "Barriers for holes were compared with 18 photoemission values from three groups, mostly of simple oxides on GaN. A change of insulator within one group's values was 0.63 eV off, against 1.03 eV for predicting no change, but among the metal oxides alone it was hardly better than predicting no change. Barriers for electrons failed the same check (1.6 eV off, no better than no change), and oxynitrides, the interface's own dipole and the other properties are unchecked.", "properties": {"barrier for holes": {"bar": "missed, with an error in a change of 0.63 eV, where 0.5 was allowed and predicting no change gives 1.03", "least_change_taken_as_resolved": "0.65 eV"}}, "failed": {"barrier for electrons": "an error in a change of 1.63 eV, against a bar of 0.50 and 1.60 for predicting no change"}}, "known_limit": "Against 12 measured cases on GaN and SiC, ten of this method's conduction edges were within about 0.8 eV, as often high as low. MgO's was about 3 eV too low, and that of an oxide of Al and Ti 1.5 eV too high. So a change in the barrier for electrons between insulators was no better than predicting none.", "caveats": ["By our own rule, a cell is partly crystallised if its cations' strongest Bragg peak is over half a perfect crystal's. Glassy ones have 0.15 to 0.4 of it, and some lie between.", "The hybrid's gaps of these glasses can miss those of real films by about 2 eV either way. Silica's is 9.9 eV against a measured 8.9 (Afanas'ev and Stesmans, 2000), and MgO's barriers on GaN are 2.3 eV for holes and 0.1 for electrons, against a measured 1.2 and 2.8 (Supardan and colleagues, 2019)."], "quench_ps": 13.8, "partly_crystallised": false, "density_g_cm3": 3.651, "optical_permittivity_zz": 3.985, "gap_ev": {"r2scan": 4.285, "hse06": 5.519, "dielectric_dependent_pbe0": 6.295, "dielectric_dependent_pbe0_with_vibrations": 6.143}, "cations": {"Mg": {"anions_around": 5.333, "median_bond_angstrom": 2.076}, "Sc": {"anions_around": 5.944, "median_bond_angstrom": 2.108}}, "largest_force_left_ev_angstrom": 0.026, "structure_from_learned_potential": {"lattice_angstrom": [[10.956, 0.0, 0.0], [0.0, 10.956, 0.0], [0.0, 0.0, 10.956]], "sites_fractional": [["O", 0.3144, 0.0637, 0.4221], ["O", 0.7499, 0.4333, 0.2893], ["Mg", 0.4394, 0.9856, 0.5308], ["O", 0.0592, 0.0796, 0.886], ["O", 0.7122, 0.1782, 0.1757], ["Sc", 0.6236, 0.813, 0.0758], ["O", 0.3744, 0.9631, 0.8429], ["Sc", 0.322, 0.6286, 0.8953], ["O", 0.7071, 0.2373, 0.6281], ["Sc", 0.1224, 0.0771, 0.0608], ["O", 0.9098, 0.6091, 0.7862], ["Sc", 0.7784, 0.5624, 0.6548], ["O", 0.7978, 0.9657, 0.6575], ["Sc", 0.8428, 0.4839, 0.928], ["O", 0.4838, 0.1396, 0.6505], ["Sc", 0.5698, 0.3957, 0.8954], ["O", 0.0646, 0.9198, 0.6236], ["Sc", 0.1687, 0.9278, 0.4658], ["Sc", 0.2543, 0.6962, 0.6318], ["O", 0.8205, 0.689, 0.3182], ["O", 0.9051, 0.4741, 0.5424], ["O", 0.7053, 0.3801, 0.0224], ["Sc", 0.5195, 0.8243, 0.8047], ["Sc", 0.3275, 0.4546, 0.3721], ["Sc", 0.098, 0.2327, 0.7846], ["Sc", 0.6557, 0.0768, 0.7026], ["O", 0.7828, 0.644, 0.0172], ["O", 0.1774, 0.9113, 0.9881], ["Sc", 0.697, 0.822, 0.5639], ["O", 0.08, 0.088, 0.4443], ["Sc", 0.4086, 0.5797, 0.1478], ["Sc", 0.3801, 0.144, 0.7992], ["Sc", 0.5908, 0.3179, 0.2434], ["Mg", 0.8202, 0.2769, 0.7614], ["Mg", 0.4382, 0.7836, 0.3499], ["O", 0.5623, 0.9195, 0.6475], ["O", 0.1774, 0.7646, 0.795], ["O", 0.4554, 0.7601, 0.9757], ["O", 0.1841, 0.3324, 0.3661], ["Mg", 0.6284, 0.1241, 0.0163], ["O", 0.4967, 0.2256, 0.9325], ["O", 0.8514, 0.7247, 0.5713], ["Sc", 0.184, 0.739, 0.2213], ["Mg", 0.9593, 0.1307, 0.3135], ["O", 0.5717, 0.7098, 0.468], ["O", 0.6474, 0.4831, 0.5301], ["O", 0.3059, 0.0879, 0.0847], ["Mg", 0.8285, 0.3285, 0.1516], ["Mg", 0.0788, 0.7665, 0.9626], ["O", 0.3191, 0.8362, 0.5251], ["Sc", 0.7615, 0.3415, 0.4628], ["O", 0.5316, 0.9609, 0.3681], ["O", 0.9497, 0.4577, 0.0766], ["Sc", 0.9185, 0.8732, 0.2487], ["O", 0.1276, 0.3442, 0.616], ["O", 0.3138, 0.8755, 0.2261], ["O", 0.4419, 0.2284, 0.2045], ["O", 0.6114, 0.2499, 0.4079], ["Sc", 0.3538, 0.9105, 0.0325], ["Sc", 0.8927, 0.6071, 0.168], ["O", 0.3428, 0.5532, 0.545], ["Sc", 0.0427, 0.4956, 0.7014], ["O", 0.9744, 0.2919, 0.2499], ["O", 0.0318, 0.5348, 0.3101], ["Sc", 0.2239, 0.2002, 0.5018], ["O", 0.3653, 0.3211, 0.5163], ["Sc", 0.5128, 0.5934, 0.6109], ["Sc", 0.537, 0.3002, 0.5739], ["O", 0.0077, 0.0181, 0.1852], ["O", 0.0668, 0.805, 0.3656], ["O", 0.6565, 0.6955, 0.7099], ["O", 0.4994, 0.4762, 0.2919], ["O", 0.2107, 0.5328, 0.7729], ["Sc", 0.9677, 0.6547, 0.4403], ["O", 0.2373, 0.6659, 0.0541], ["Sc", 0.1776, 0.9496, 0.7921], ["Mg", 0.9912, 0.7679, 0.6935], ["O", 0.1502, 0.2627, 0.0543], ["Sc", 0.3985, 0.0536, 0.2533], ["O", 0.4359, 0.4955, 0.9767], ["Sc", 0.3358, 0.2809, 0.0568], ["O", 0.7408, 0.1264, 0.8634], ["O", 0.2757, 0.2904, 0.8333], ["O", 0.5519, 0.6978, 0.2114], ["O", 0.9686, 0.3688, 0.8215], ["Sc", 0.6469, 0.5939, 0.3382], ["O", 0.6694, 0.8683, 0.9014], ["O", 0.9441, 0.8445, 0.856], ["Sc", 0.3046, 0.4075, 0.6812], ["O", 0.9001, 0.2307, 0.4616], ["O", 0.4863, 0.4208, 0.7155], ["O", 0.0842, 0.6438, 0.5854], ["O", 0.836, 0.9943, 0.3829], ["Sc", 0.9284, 0.0597, 0.5518], ["O", 0.9421, 0.1525, 0.7061], ["O", 0.0075, 0.7445, 0.1318], ["Mg", 0.7946, 0.7448, 0.8682], ["O", 0.5337, 0.9817, 0.1106], ["O", 0.7577, 0.8969, 0.1677], ["Sc", 0.0188, 0.3725, 0.422], ["O", 0.29, 0.4308, 0.1715], ["O", 0.2256, 0.1073, 0.6867], ["O", 0.7265, 0.4377, 0.7884], ["Sc", 0.8898, 0.0166, 0.8282], ["O", 0.3125, 0.6392, 0.3042], ["Sc", 0.6819, 0.0218, 0.2755], ["Sc", 0.104, 0.3933, 0.1698], ["O", 0.4123, 0.6862, 0.739]]}, "structure_after_r2scan": {"lattice_angstrom": [[11.033, -0.337, 0.144], [-0.337, 10.97, 0.284], [0.144, 0.284, 10.712]], "sites_fractional": [["O", 0.3111, 0.0736, 0.4141], ["O", 0.7627, 0.4421, 0.2821], ["Mg", 0.4352, 0.9882, 0.5274], ["O", 0.0309, 0.0752, 0.9116], ["O", 0.7238, 0.1787, 0.194], ["Sc", 0.6247, 0.8334, 0.0764], ["O", 0.453, 0.9748, 0.8532], ["Sc", 0.3148, 0.6243, 0.8929], ["O", 0.6948, 0.2349, 0.6333], ["Sc", 0.1311, 0.0696, 0.0642], ["O", 0.9122, 0.6017, 0.7845], ["Sc", 0.7747, 0.5614, 0.6526], ["O", 0.7854, 0.9671, 0.6731], ["Sc", 0.8439, 0.4727, 0.9296], ["O", 0.4673, 0.135, 0.6499], ["Sc", 0.5676, 0.4063, 0.887], ["O", 0.054, 0.9161, 0.6089], ["Sc", 0.1627, 0.9346, 0.4478], ["Sc", 0.2556, 0.7001, 0.6269], ["O", 0.826, 0.6869, 0.3154], ["O", 0.905, 0.4684, 0.5437], ["O", 0.6935, 0.3643, 0.0343], ["Sc", 0.5366, 0.8151, 0.8041], ["Sc", 0.332, 0.4601, 0.371], ["Sc", 0.0876, 0.229, 0.8032], ["Sc", 0.6295, 0.0708, 0.7184], ["O", 0.7903, 0.623, 0.0182], ["O", 0.1886, 0.9172, 0.9676], ["Sc", 0.7132, 0.8404, 0.5497], ["O", 0.0767, 0.0979, 0.4479], ["Sc", 0.4202, 0.5932, 0.1401], ["Sc", 0.3711, 0.134, 0.814], ["Sc", 0.5985, 0.3347, 0.2323], ["Mg", 0.8142, 0.2657, 0.7632], ["Mg", 0.4367, 0.7887, 0.352], ["O", 0.5637, 0.9143, 0.6337], ["O", 0.1735, 0.7675, 0.7852], ["O", 0.4579, 0.7541, 0.9845], ["O", 0.1854, 0.3379, 0.3706], ["Mg", 0.6205, 0.16, 0.0257], ["O", 0.4948, 0.2392, 0.9152], ["O", 0.8526, 0.7246, 0.5672], ["Sc", 0.1804, 0.728, 0.2238], ["Mg", 0.9556, 0.1277, 0.3172], ["O", 0.5799, 0.7197, 0.4654], ["O", 0.6503, 0.4917, 0.524], ["O", 0.3186, 0.0933, 0.0546], ["Mg", 0.8376, 0.3231, 0.1589], ["Mg", 0.0871, 0.76, 0.962], ["O", 0.3112, 0.8413, 0.5082], ["Sc", 0.7589, 0.3408, 0.463], ["O", 0.5218, 0.967, 0.3628], ["O", 0.9577, 0.453, 0.0736], ["Sc", 0.9174, 0.8605, 0.2465], ["O", 0.1238, 0.3409, 0.6218], ["O", 0.3071, 0.882, 0.2168], ["O", 0.4607, 0.2314, 0.1774], ["O", 0.6019, 0.2664, 0.4079], ["Sc", 0.3622, 0.9134, 0.0213], ["Sc", 0.8936, 0.5917, 0.1705], ["O", 0.3452, 0.5595, 0.5439], ["Sc", 0.04, 0.4885, 0.7012], ["O", 0.9787, 0.2932, 0.2581], ["O", 0.042, 0.5388, 0.3068], ["Sc", 0.2241, 0.1992, 0.5067], ["O", 0.3628, 0.3273, 0.52], ["Sc", 0.5145, 0.601, 0.6118], ["Sc", 0.5314, 0.3019, 0.5773], ["O", 0.0202, 0.0139, 0.2051], ["O", 0.0673, 0.8001, 0.3614], ["O", 0.658, 0.6846, 0.7219], ["O", 0.5068, 0.4832, 0.2821], ["O", 0.2069, 0.53, 0.7744], ["Sc", 0.9687, 0.6468, 0.44], ["O", 0.2267, 0.6649, 0.0498], ["Sc", 0.1236, 0.9486, 0.7857], ["Mg", 0.993, 0.7554, 0.6872], ["O", 0.1543, 0.2579, 0.0642], ["Sc", 0.4035, 0.0578, 0.242], ["O", 0.431, 0.4956, 0.9703], ["Sc", 0.3384, 0.2945, 0.043], ["O", 0.7272, 0.1259, 0.8739], ["O", 0.2717, 0.287, 0.8387], ["O", 0.5579, 0.7115, 0.2136], ["O", 0.9621, 0.3585, 0.829], ["Sc", 0.6498, 0.6028, 0.3406], ["O", 0.6949, 0.8635, 0.8992], ["O", 0.9525, 0.8435, 0.848], ["Sc", 0.3013, 0.4087, 0.6835], ["O", 0.887, 0.2222, 0.4669], ["O", 0.4849, 0.4293, 0.7124], ["O", 0.0858, 0.6406, 0.5818], ["O", 0.8177, 0.9678, 0.4042], ["Sc", 0.9237, 0.0563, 0.5641], ["O", 0.9389, 0.1427, 0.7186], ["O", 0.0066, 0.7451, 0.1293], ["Mg", 0.8006, 0.7308, 0.8673], ["O", 0.5417, 0.9903, 0.112], ["O", 0.7668, 0.9067, 0.1615], ["Sc", 0.0204, 0.3642, 0.4298], ["O", 0.2979, 0.4348, 0.1702], ["O", 0.2134, 0.1007, 0.7055], ["O", 0.7296, 0.4271, 0.7882], ["Sc", 0.8574, 0.0035, 0.851], ["O", 0.3206, 0.6416, 0.2975], ["Sc", 0.6827, 0.0164, 0.2756], ["Sc", 0.1129, 0.3954, 0.1695], ["O", 0.4113, 0.6934, 0.7366]]}, "run_times": ["r²SCAN and HSE06 on the channel's crystal in our DFT code (8 atoms): 8 s on 16 vCPUs (Intel Xeon).", "melt and quench of the insulator on the channel with PET-MAD, 10 runs (288 atoms): 743 to 9,118 s each on 16 vCPUs (AMD EPYC, Intel Xeon).", "r²SCAN relaxation of the stack in our DFT code, 10 runs (384 atoms): 229 to 581 s each on 16 vCPUs (AMD EPYC, Intel Xeon).", "melt, quench and vibrations of the glass with PET-MAD, on its energy's gradient, 6 runs (108 atoms): 2,770 to 3,437 s each on 4 vCPUs (AMD EPYC).", "r²SCAN relaxation of the glass in our DFT code, 6 runs (108 atoms): 99 to 221 s each on 16 vCPUs (AMD EPYC, Intel Xeon).", "levels of the glass in our DFT code, once with HSE06 and twice with dielectric-dependent PBE0, 6 runs (108 atoms): 236 to 612 s each on 16 vCPUs (AMD EPYC, Intel Xeon)."]}